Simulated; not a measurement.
{"formula": "La2MoO6", "space_group": "I-42m", "property": "electric field gradients and quadrupole couplings", "method": {"name": "r²SCAN", "program": "dft", "known_error": "In our tests on 74 crystals, 83 quadrupole couplings of various elements lay typically 10% from the measured ones, and within 25% four times in five, though small ones can be far off."}, "notes": ["The gradients are for atoms at rest. Vzz is the tensor's principal value of largest size. A coupling is the size of eQVzz/h, for the isotope's tabulated quadrupole moment Q (Stone, IAEA, INDC(NDS)-0833, 2021). A site's number counts its element's sites in the structure's order.", "The remaining notes are on the crystal's structure and ground state.", "A real form can lie above another if it is made at high pressure or temperature. DFT can also misrank two forms, as r²SCAN puts rutile above anatase, and hcp Co above bcc.", "In a wide-gap oxide of Ti, V, Nb, Ta, Mo or W, the gap in r²SCAN is typically 0 to 15% below the measured edge of absorption, by our tests."], "caution": "The crystal's structure or ground state is in some doubt; see the notes after the results.", "values": {"sites": {"La": {"Vzz_1e21_V_per_m2": -17.1, "asymmetry": 0.67, "Vzz_axis": "at right angles to c", "isotope": "139La", "quadrupole_coupling_size_MHz": 85.1, "highest_NQR_line_MHz": 17.4}, "Mo": {"Vzz_1e21_V_per_m2": -5.16, "asymmetry": 0.0, "isotope": "95Mo", "quadrupole_coupling_size_MHz": 2.75, "highest_NQR_line_MHz": 0.824}, "O1": {"Vzz_1e21_V_per_m2": 0.167, "asymmetry": 0.0, "isotope": "17O", "quadrupole_coupling_size_MHz": 0.103, "highest_NQR_line_MHz": 0.031}, "O2": {"Vzz_1e21_V_per_m2": 2.21, "asymmetry": 0.32, "isotope": "17O", "quadrupole_coupling_size_MHz": 1.37, "highest_NQR_line_MHz": 0.402}}}, "structure": {"cell": {"a": 4.288, "c": 16.214}, "sites": [["La", "4e", 0, 0, 0.3202], ["Mo", "2a", 0, 0, 0], ["O", "4d", 0, 0.5, 0.25], ["O", "8i", 0.231, 0.231, 0.0662]], "relaxed_in": "r²SCAN", "starting_structure": "a calculated one from the Materials Project"}, "ground_state": {"method": "r²SCAN", "program": "dft", "energy_above_hull_meV_per_atom": 84, "magnetic_order": "none"}, "notes_on_the_results": {"notes": ["The remaining notes are on the crystal's structure and ground state.", "The crystal lies 84 meV per atom above another structure of this formula, one from the Materials Project in space group I4_1/acd."]}, "run_times": {"this_property": ["r²SCAN single point with electric field gradients (9 atoms, 243 k-points): 6 s on 4 vCPUs (AMD EPYC)."]}}